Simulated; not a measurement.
{"formula": "Cr2N", "space_group": "P-31m", "property": "lattice thermal conductivity", "of": {"temperature_K": 600}, "method": {"name": "the phonons' Boltzmann equation with three-phonon, four-phonon and isotope scattering but none by electrons or spins, and wave-like tunnelling between branches, on forces from r²SCAN", "program": "The DFT code, phono3py 4.13 and FourPhonon 1.3, with our own scripts for the force constants", "known_error": "In our test on six metals, against the lattice's part in published calculations that have the electrons' scattering, three came within 15% and three were about 2 to 4 times too high, and four carbides and nitrides that we checked for their high values were 4 to 9 times too high."}, "notes": ["The conductivity is a mean over directions, for the perfect lattice as it is at 0 K, whether or not that survives to this temperature.", "The force constants were fitted to the forces in 50 randomly displaced supercells, without the long-range forces of Born charges, which need a gap.", "In r²SCAN the crystal has no gap, or one of under 0.1 eV. Heat that electrons carry, which is most of a good metal's, is left out, and so is their scattering of phonons. In our test, InAs, InSb and black phosphorus, whose calculated gaps are under 0.1 eV, came within 13% of their measured conductivities. Cu, TiC and θ-TaN came within 15% of the lattice's part in published calculations that have that scattering, but W was 4 times as high. Al was about 2 to 3.5 times as high as published even without it.", "The strongest bonds set the cubic forces' share, which says little of a loosely held atom.", "The carriers' medians are weighted by the heat that each mode carries, and that of the free path needn't be the product of the other two. These medians follow whichever modes still carry the heat, so more scattering can raise them.", "Branches are counted from the lowest at each wavevector.", "The phonons' mesh has 1,331 wavevectors, and a listed mode's share of the heat is that of all its equivalent wavevectors together. The modes nearest Γ also stand for the longer waves that the mesh misses, so their shares, and those of the lowest frequencies, depend on the mesh. The four-phonon rates are sampled at random, so the lifetime and share of a mode that is scattered mostly that way can be far off.", "Tunnelling between branches is in the conductivity, and is left out of the shares of the heat and of the medians. Tunnelling isn't calculated again for any figure in grains, with one isotope or without four-phonon scattering.", "The grains' walls are taken to scatter every phonon.", "The heat capacity and the diffusivity too are the vibrations' alone.", "The supercells' electrons are smeared by 0.2 eV, which weakens any anomaly that comes from the Fermi surface.", "Wavevectors q are in the reciprocal axes of the conventional cell.", "The remaining notes are on the crystal's structure and ground state.", "A real form can lie above another if it is made at high pressure or temperature. DFT can also misrank two forms, as r²SCAN puts rutile above anatase, and hcp Co above bcc.", "r²SCAN can give a metal moments that are too large, or that the real one lacks, and can choose the wrong order.", "r²SCAN puts the magnetic metals Cr, Fe and Co too low in energy beside many of their compounds, so this crystal's energy above the hull may be too high."], "caution": "Some of these results are doubtful; see the notes after them.", "values": {"conductivity_W_per_m_K": 12, "conductivity_by_axis_W_per_m_K": {"a": 11, "b": 11, "c": 13}, "isotopically_pure_conductivity_W_per_m_K": 12, "conductivity_in_100_nm_grains_W_per_m_K": 8.7, "lattice_thermal_diffusivity_mm2_per_s": 3.1, "isochoric_heat_capacity_MJ_per_m3_K": 3.78, "heat_carriers": {"median_free_path_nm": 28, "median_speed_km_per_s": 3.9, "median_lifetime_ps": 7.4, "percent_of_heat_capacity_that_carries_half_the_heat": 2.0}, "frequency_below_which_heat_is_carried_cm-1": {"50%": 122, "90%": 212}, "percent_of_heat_by_frequency_cm-1": {"0 to 50": 7, "50 to 75": 9, "75 to 100": 17, "100 to 125": 19, "125 to 150": 22, "150 to 175": 10, "175 to 200": 5, "200 to 225": 3, "225 to 250": 3, "over 250": 5}, "percent_of_heat_by_branch": {"1": 30, "2": 24, "3": 30, "4": 2, "5": 2, "6": 1, "7 to 27": 11}, "modes_that_carry_the_most_heat": [{"branch": 3, "at": "q = (1/11, 0, 1/11)", "equivalent_wavevectors": 12, "frequency_cm-1": 76, "speed_km_per_s": 7.3, "lifetime_ps": 12, "percent_of_heat": 3.5}, {"branch": 3, "at": "q = (1/11, 0, 0)", "equivalent_wavevectors": 6, "frequency_cm-1": 50, "speed_km_per_s": 6.9, "lifetime_ps": 15, "percent_of_heat": 2.3}, {"branch": 3, "at": "q = (0, 0, 1/11)", "equivalent_wavevectors": 2, "frequency_cm-1": 49, "speed_km_per_s": 7.3, "lifetime_ps": 38, "percent_of_heat": 2.2}, {"branch": 3, "at": "q = (1/11, 0, 2/11)", "equivalent_wavevectors": 12, "frequency_cm-1": 111, "speed_km_per_s": 6.3, "lifetime_ps": 11, "percent_of_heat": 1.8}, {"branch": 3, "at": "q = (2/11, 0, 1/11)", "equivalent_wavevectors": 12, "frequency_cm-1": 114, "speed_km_per_s": 6.3, "lifetime_ps": 9.8, "percent_of_heat": 1.6}, {"branch": 1, "at": "q = (1/11, 0, 1/11)", "equivalent_wavevectors": 12, "frequency_cm-1": 33, "speed_km_per_s": 3.6, "lifetime_ps": 21, "percent_of_heat": 1.5}, {"branch": 3, "at": "q = (1/11, 1/11, 0)", "equivalent_wavevectors": 6, "frequency_cm-1": 86, "speed_km_per_s": 6.7, "lifetime_ps": 14, "percent_of_heat": 1.4}, {"branch": 3, "at": "q = (2/11, 1/11, 0)", "equivalent_wavevectors": 12, "frequency_cm-1": 128, "speed_km_per_s": 5.9, "lifetime_ps": 9.6, "percent_of_heat": 1.3}], "heat_capacity_weighted_anharmonic_linewidth_percent_of_frequency": 1.2, "cubic_forces_at_classical_thermal_displacements_percent_of_harmonic": 26, "four_phonon_percent_of_heat_carrying_phonons_scattering": 25, "tunnelling_percent_of_conductivity": 3}, "structure": {"cell": {"a": 4.852, "c": 4.534}, "sites": [["Cr", "6k", 0.3352, 0, 0.2455], ["N", "1a", 0, 0, 0], ["N", "2d", "1/3", "2/3", 0.5]], "relaxed_in": "r²SCAN", "starting_structure": "a measured one from the Crystallography Open Database"}, "ground_state": {"method": "r²SCAN", "program": "dft", "energy_above_hull_meV_per_atom": 138, "magnetic_order": "antiferromagnetic"}, "notes_on_the_results": {"notes": ["Its phonons live so long that scattering by electrons, which is left out, may well dominate. So the conductivity may be several times too high, and fall too fast with temperature.", "The forces are those of its antiferromagnetic order at 0 K. Its spins then have less symmetry than the crystal, so the fit averages the force constants over their domains, and misses the harmonic forces by 12.9%. Heat that the spins carry is left out, and so is their scattering of phonons.", "The conductivity would be 44% higher without four-phonon scattering, and 2% higher in the relaxation-time approximation.", "Our own correction for the longest sound waves, which phono3py's mesh samples poorly, gives 6% of the conductivity.", "A separate calculation of its harmonic spectrum, by frozen waves, found no imaginary mode at its own wavevectors.", "The remaining notes are on the crystal's structure and ground state.", "Another structure of this formula, one built by analogy with a form of Mn₂N, in space group Pbcn, lies 11 meV per atom below the crystal.", "In its magnetic order, a distortion strains the crystal by up to 1.1% and shifts atoms by up to 0.08 Å, which is averaged out in the structure that is given."]}, "run_times": {"this_property": ["Drawing of randomly displaced supercells: 1 s on 4 vCPUs (Intel Xeon).", "r²SCAN single point, 54 runs (spin-polarised): from 3.0 min (54 atoms, 36 k-points) to 46 min (90 atoms, 36 k-points) on 16 vCPUs, summing to 13 h.", "r²SCAN single point, 2 runs (90 atoms, 4×4×4 k-mesh, spin-polarised): 21 min each on 32 vCPUs (AMD EPYC).", "phono3py and FourPhonon, phonon Boltzmann transport with three-phonon scattering and randomly sampled four-phonon processes, after a fit of force constants to given forces (9 atoms, 1,331 three-phonon q-points): 4.0 min on 16 vCPUs (AMD EPYC).", "Together these used 234 vCPU-hours."]}}